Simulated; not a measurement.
{"step": "SiCl3* → SiCl2* + Cl*", "face": "NiSi(010)", "about": "Part of a network of reactions for the thermal atomic layer deposition of NiSi on itself. The slab was cut from the crystal at rev-vdW-DF2's lattice (a = 5.156, b = 3.364, c = 5.600 Å), and is 6.7 Å thick, with its lowest 40% of atoms held and Ni and Si outermost. In rev-vdW-DF2 its surface energy is 16% above that of the lowest face that was tried, (111), at chemical potentials midway between those of the film's equilibria with its two neighbouring solids. In rev-vdW-DF2's tests of this slab with Cl, CO and an adatom, a finer k-mesh than the energies' moved an energy of adsorption by up to 0.01 eV (0.9%), a wider cell (where the site was the same) by 0.05 eV (3.9%), and more held layers by 0.03 eV (2.3%), where the percentages are of those energies' mean size. Large adsorbates in the wide cell also shift the top atoms sideways, by up to 0.5 Å, which those tests don't cover. ", "method": "Plane-wave PAW DFT in our DFT code. rev-vdW-DF2 made the structures and vibrations, from starts that learned potentials proposed, and r²SCAN+rVV10, optB88-vdW and RPBE are single points on those structures. optB88-vdW is close kin to rev-vdW-DF2, so their agreement shows little, and RPBE has no dispersion, so it binds large fragments too weakly. A star marks what is adsorbed. Each fragment is alone in its cell on a clean face, where a film that grows is crowded and rough. Energies are electronic, with no zero-point energy unless they say so. The slab is Ni40Si40, with its lowest 32 atoms held, in a cell of 1.16 nm² by 22.5 Å, with a dipole correction. Its k-mesh is 2×2 shifted for structures and 3×3 shifted for energies, which are extrapolated from a Gaussian smearing of 0.2 eV. Each energy had a search for lower electronic states. rev-vdW-DF2's also tested for a magnet, and the other methods have spin only where it found one. Wavenumbers are with the slab held still, so by the reduced mass the stretch of a bond to one of its atoms is too low, by up to about half where that atom is much the lighter. Reactants and products are each at their lowest found, and apart, from runs that aren't among those timed here. Atoms count as bonded within 1.22 times the sum of their covalent radii plus 0.1 Å, and hollows of different stacking aren't told apart.", "search": "The learned potential PET-MAD began 18 scans and 40 guesses with the bonds half made, and refined the lowest, which it also tried at 24 other places. Another learned potential climbed from 32 copies of the lowest tops. DFT tried 3 of the lowest paths, and a lower one may exist. Moves between sites and conformers are taken to be faster than the step. One calculator jumped between all these structures, which is the likely cause of any warning on its trajectory's energy.", "known_errors": ["Against 15 barriers of small molecules on Ru, Rh, Ir and NiAl, derived from measurements (three are those of functionals that match molecular beams, one of them RPBE), the mean absolute error was 0.41 eV (46% of the mean size) in rev-vdW-DF2, 0.50 (55%) in r²SCAN+rVV10, 0.35 (39%) in optB88-vdW and 0.16 (18%) in RPBE. On average rev-vdW-DF2 put the 7 from the gas 0.56 eV (77%) too low, the 5 splittings on the surface 0.29 eV (31%) too low and the 3 recombinations 0.28 eV (22%) too high. In rev-vdW-DF2, 29 differences between them of over 0.2 eV (0.87 on average) were 58% off, and 86% had the right sign. So rev-vdW-DF2 missed our pass mark (0.2 eV and 25%, with differences under 50% off and 85% right in sign). RPBE met it. Trends between faces are barely tested. No measured case had a halogen, a precursor or a large ligand, or was on Mo or a silicide.", "A random 162 steps were searched again on PET-MAD alone, about three times as hard and from another seed. In rev-vdW-DF2 its top was over 0.1 eV lower (about 14% of a typical barrier) in 24, and that much higher in 11. Only 10 of the lower ones were converged saddles that lead to the products, and those were at most 0.5 eV lower.", "As a test of the program alone, VASP made r²SCAN+rVV10 single points on the same structures for 1099 steps of smaller fragments without spin. Its barriers differed from our DFT code's by a mean 0.004 eV (0.6% of their mean size), and by at most 0.03."], "outcome": "The top is a saddle that was converged on DFT's forces, with a negative curvature along its mode. DFT relaxations from its two sides gave the structures before and after it. Those could stop at 0.05 eV/Å, so either may be a shelf and no true minimum.", "top_above_the_reactants_eV": {"rev-vdW-DF2": 0.1, "r²SCAN+rVV10": 0.12, "optB88-vdW": 0.17, "RPBE": 0.31, "range": "0.21 eV, 120% of their mean size (0.07 eV without RPBE)"}, "reaction_energy_eV": {"rev-vdW-DF2": -0.71, "r²SCAN+rVV10": -0.87, "optB88-vdW": -0.66, "RPBE": -0.67, "range": "0.21 eV, 29% of their mean size (0.21 eV without RPBE)", "signs": "agree"}, "rates": {"about": "By transition-state theory, at kT/h over the highest in free energy of the top and the two sides, with no tunnelling, diffusion or count of equivalent paths. Where two fragments meet, a constant is per site, and is to be multiplied by both coverages. The adsorbate's atoms vibrate harmonically on a rigid slab, with imaginary modes and those under 50 cm⁻¹ raised to that, which understates the entropy of what is loosely bound.", "°C": [200, 300, 400], "forward": {"rev-vdW-DF2_zero_point_change_to_the_top_eV": -0.02, "rev-vdW-DF2_prefactor_over_the_top_at_300_°C_per_s": "8.9e+11", "log10_rate_constant_per_s": {"rev-vdW-DF2": [11.0, 11.2, 11.3], "r²SCAN+rVV10": [10.9, 11.1, 11.2], "optB88-vdW": [10.3, 10.6, 10.8], "RPBE": [8.8, 9.4, 9.8], "range": [2.2, 1.8, 1.5], "range_without_RPBE": [0.7, 0.6, 0.5]}}, "backward": {"rev-vdW-DF2_zero_point_change_to_the_top_eV": -0.01, "rev-vdW-DF2_prefactor_over_the_top_at_300_°C_per_s": "1.1e+12", "log10_rate_constant_per_s": {"rev-vdW-DF2": [3.4, 5.0, 6.0], "r²SCAN+rVV10": [1.6, 3.4, 4.7], "optB88-vdW": [3.3, 4.8, 5.9], "RPBE": [1.7, 3.5, 4.8], "range": [1.8, 1.6, 1.3], "range_without_RPBE": [1.8, 1.6, 1.3]}}}, "in_rev-vdW-DF2": {"apart": {"SiCl3*": "Si to 1 Si; Cl to 1 Ni", "Cl*": "Cl to 1 Si", "SiCl2*": "Cl to 1 Ni; Si to 2 Si"}, "along_the_path": {"before": {"eV_against_the_top_on_the_structures_mesh": -0.01, "parting_Si2–Cl4_Å": 2.45, "bonded": "Cl to 1 Ni (×2); Si to 2 Si"}, "top": {"eV_against_the_top_on_the_structures_mesh": 0.0, "parting_Si2–Cl4_Å": 2.67, "bonded": "Cl to 1 Ni (×2); Si to 2 Si"}, "after": {"eV_against_the_top_on_the_structures_mesh": -0.17, "parting_Si2–Cl4_Å": 3.49, "bonded": "Cl to 1 Ni; Si to 2 Si; Cl to 2 Ni"}}, "at_the_top": {"bonds_to_the_slab_Å": {"Cl1–Ni(s)": [2.32], "Si2–Si(s)": [2.42, 2.43], "Cl4–Ni(s)": [2.24]}, "own_bonds_Å": {"Cl1–Si2": 2.24, "Si2–Cl3": 2.09, "Si2–Cl4": 2.67}, "bader_charge_e": -0.66, "bader_charges_e": {"Cl1": -0.65, "Si2": 1.23, "Cl3": -0.7, "Cl4": -0.54}, "work_function_eV": {"clean": 5.01, "with_it": 5.38}, "d_band_centre_of_the_bonded_atoms_when_clean_eV": -1.77, "largest_move_of_a_slab_atom_Å": 0.31, "wavenumbers_cm-1": "60i 46 84 97 101 152 173 251 258 302 309 520", "structure_Å": "Cl1 0.00 0.00 2.21; Si2 -1.70 1.42 1.89; Cl3 -1.83 1.78 3.94; Cl4 -3.81 3.06 1.88; Ni(s) 0.68 -0.49 0.05; Si(s) -0.78 2.83 0.13; Si(s) -3.02 0.39 0.15; Ni(s) -4.61 2.09 0.03"}}, "run_times": ["a search for a fragment's poses with the learned potential PET-MAD (84 atoms): 369 s on 16 vCPUs (AMD EPYC).", "a search for a step's saddles with the learned potential PET-MAD (84 atoms): 435 s on 16 vCPUs (Intel Xeon).", "rev-vdW-DF2 search for a saddle and its ends in our DFT code, with the learned potential PET-MAD choosing the steps (84 atoms): 474 s on 16 vCPUs (Intel Xeon).", "rev-vdW-DF2 relaxation of a slab in our DFT code (80 atoms): 40 s on 16 vCPUs (Intel Xeon).", "rev-vdW-DF2 single point on a slab in our DFT code, with a search for lower electronic states, 3 runs (80 to 84 atoms): 25 to 311 s each on 16 vCPUs (AMD EPYC, Intel Xeon).", "r²SCAN+rVV10 single point on a slab in our DFT code, with a search for lower electronic states, 2 runs (80 to 84 atoms): 204 to 243 s each on 16 vCPUs (Intel Xeon).", "optB88-vdW single point on a slab in our DFT code, with a search for lower electronic states, 2 runs (80 to 84 atoms): 48 to 71 s each on 16 vCPUs (Intel Xeon).", "RPBE single point on a slab in our DFT code, with a search for lower electronic states, 2 runs (80 to 84 atoms): 28 to 158 s each on 16 vCPUs (AMD EPYC, Intel Xeon).", "searches for saddles and their ends with a learned potential, and not DFT (84 atoms): 10 s on one shared H100.", "rev-vdW-DF2 force constants of an adsorbate by finite differences in our DFT code (84 atoms): 624 s on 16 vCPUs (Intel Xeon)."]}